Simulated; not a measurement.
{"formula": "CsThTe2Br", "space_group": "P2_1/m", "property": "Bader charges", "method": {"name": "r²SCAN+rVV10, with Bader's analysis of the density", "program": "our DFT code", "known_error": "In our tests on over 100 crystals, our DFT code's and VASP's mean charges of an element differed by 0.01 e in the median, and by about 0.3 e at most, in perchlorates, where our DFT code's match a calculation with all the electrons."}, "notes": ["Sites are numbered by element in the order of the structure's list, and are given only where an element's atoms differ by 0.05 e or more.", "A Bader charge is not an oxidation state: in a salt it's usually smaller, and in an alloy it also counts how the atoms share the space.", "Our own script averages the atoms' charges, and gives any maximum of the density on a bond between two like atoms of a non-metal or metalloid to those atoms.", "The values leave out spin–orbit coupling.", "The remaining notes are on the crystal's structure and ground state.", "The gap in r²SCAN+rVV10 is typically 20 to 30% too narrow, by our tests."], "caution": "The crystal's structure or ground state is in some doubt; see the notes after the results.", "values": {"mean_charges_e": {"Cs": 0.81, "Th": 2.13, "Te": -1.12, "Br": -0.7}, "charges_of_unlike_sites_e": {"Te1": -1.09, "Te2": -1.15}, "mean_basin_volumes_Å3": {"Cs": 39.7, "Th": 23.8, "Te": 50.6, "Br": 43.2}}, "structure": {"cell": {"a": 9.989, "b": 4.578, "c": 9.903, "beta": 107.45}, "sites": [["Cs", "2e", 0.2077, 0.25, 0.2954], ["Th", "2e", 0.3496, 0.25, 0.8084], ["Te", "2e", 0.6114, 0.25, 0.3825], ["Te", "2e", 0.6777, 0.25, 0.9753], ["Br", "2e", 0.0558, 0.25, 0.6818]], "relaxed_in": "r²SCAN+rVV10", "starting_structure": "a calculated one from the Alexandria database"}, "ground_state": {"method": "r²SCAN+rVV10", "program": "our DFT code", "energy_above_hull_meV_per_atom": 48, "magnetic_order": "none"}, "notes_on_the_results": {"notes": ["The basins leave out 4% of the cell, where the density is under 0.001 electrons per bohr³.", "The remaining notes are on the crystal's structure and ground state.", "The crystal's relaxation moved far from the starting structure."]}, "run_times": {"this_property": ["Our DFT code, r²SCAN+rVV10 single point with Bader charges (10 atoms, 100 k-points): 10 s on 16 vCPUs (Intel Xeon)."]}}